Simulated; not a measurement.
{"formula": "LaYMg2", "space_group": "P4/mmm", "property": "optical response and colour of a metal", "method": {"name": "r²SCAN", "program": "dft", "known_error": "In our tests on 21 metals, its reflectance near 633 nm missed the measured one by 4 percentage points in the median, but by 19 to 28 in copper, TiN and AuAl₂, and in an earlier test by 38 in VN."}, "notes": ["The spectrum is that of independent particles, without local fields or spin–orbit coupling. The free electrons' damping isn't calculated, but taken as 0.1 eV. The transitions between bands are smeared by 0.1 eV, and their lifetimes, which would smooth peaks and dips, are left out.", "A reflectance is a flat surface's at normal incidence, and the colour is that of its mirror reflection in daylight. They and ε are means over polarisations. The film is free-standing and has that mean ε, and the sunlight is AM1.5G. The sphere is far smaller than the wavelength, and a value for a range is a mean over photon energy. The dip is the lowest clear local minimum from 390 to 750 nm, and its place is only rough.", "These are the figures of the magnetic order that is given, and can change much with that order. The plasma energy and colour can be far off if the moments are false. r²SCAN misplaces the f levels of La, so the transitions from or to them are unreliable.", "The lowest plasmon is taken as the first energy at which ε₁ rises through zero with an ε₂ under 2, or under 5 if that zero is sharp. The strongest peak of energy loss can lie far higher. Over 8 eV ε₁ often grazes zero, so the plasmon can be many eV wide, and another zero could have counted. Its energy hasn't been tested against measurement."], "caution": "The crystal's structure or ground state is in some doubt; see the notes after the results.", "structure": {"cell": {"a": 5.507, "c": 3.882}, "sites": [["La", "1a", 0, 0, 0], ["Y", "1c", 0.5, 0.5, 0], ["Mg", "2e", 0, 0.5, 0.5]], "relaxed_in": "r²SCAN", "starting_structure": "a calculated one from the Alexandria database"}, "values": {"unscreened_plasma_energy_of_free_electrons_eV": 2.75, "least_unscreened_plasma_energy_over_polarisations_eV": 2.66, "polarisation_of_plasmon_and_onset": "none, as they are those of the mean ε", "lowest_plasmon_eV": 11.0, "interband_onset_eV": null, "reflectance_percent": {"450 nm": 55, "550 nm": 58, "633 nm": 61, "650 nm": 62}, "permittivity_at_633_nm": {"ε1": -7.4, "ε2": 18}, "dip_in_reflectance": {"wavelength_nm": 480, "reflectance_percent": 50}, "interband_ε2": {"0.5 eV": 54, "0.75 eV": 35, "1 eV": 37, "1.25 eV": 30, "1.5 eV": 28, "2 eV": 17, "3 eV": 10, "5 eV": 4.0}, "plasmonic_quality_−ε1/ε2_at_633_nm": 0.41, "colour_CIELAB": {"L*": 81, "a*": 3, "b*": 3, "C*": 4}, "sunlight_absorbed_by_an_opaque_piece_percent": 40, "daylight_through_a_10_nm_film_percent": 29, "width_of_hyperbolic_range_eV": 0.0, "absorption_of_a_small_sphere_in_water_um2_per_um3": {"400 to 700 nm": 19, "700 to 1350 nm": 4.9}, "mean_interband_ε2_from_800_to_2500_nm": 35}, "ground_state": {"method": "r²SCAN", "program": "dft", "energy_above_hull_meV_per_atom": 14, "magnetic_order": "antiferromagnetic"}, "notes_on_the_results": {"notes": ["The free electrons' plasma energy is 2.75 eV (2.7 across c and 2.9 along c). The mean ε₁ first rises through zero at 0.74 eV, but with an ε₂ of 37 that is too damped to count as a plasmon. The lowest zero that is sharp, or has little loss, is the plasmon at 11.00 eV.", "Up to 8 eV, the mean ε₂ of the transitions between bands has a local peak of 5.9 at 5.4 eV. It is already over 1 at 0.3 eV, the lowest energy that is looked at, so no onset is given. A clear window, in which it stays under 1 just above the plasmon, is looked for only where the plasmon lies under 5 eV.", "At 633 nm, depending on the polarisation, it reflects 59% across c and 65% along c, a contrast of 6 points.", "Between 0.5 and 5 eV, a small sphere of it in water absorbs with its most prominent peak at 4.24 eV, where its cross-section for each volume is 157 μm² per μm³ and ε is −3.0 + 2.7i for the polarisation that absorbs most. The sphere's plasmon needs ε₁ near −3.5 and a small ε₂.", "From 0.56 eV to 0.85 eV, ε₁ is negative for one polarisation and positive for another, and that is the widest of several such stretches. But to count as hyperbolic it has to be larger in size than ε₂ in both, and no such range is 0.05 eV wide. Within that stretch it comes nearest at 0.69 eV, where ε is −8.2 + 39i across c and 7.9 + 39i along c.", "The remaining notes are on the crystal's structure and ground state.", "Another structure of this formula, one from the Materials Project in space group Fm-3m, lies 12 meV per atom below the crystal.", "Only some starts reach its moments, and DFT often gives such a metal moments that the real one lacks, so this one's may not be real."]}, "run_times": {"this_property": ["r²SCAN single point with independent-particle optics (8 atoms, 900 k-points, 225-point k-mesh for the optics, 142 bands, k·p interpolation between the k-points, spin-polarised): 84 s on 16 vCPUs (Intel Xeon)."]}}